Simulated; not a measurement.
{"formula": "BeSiSb2", "space_group": "I-42d", "property": "phonon spectrum", "method": {"name": "harmonic phonons by finite displacements in r²SCAN+rVV10", "program": "The DFT code for the forces and phonopy 4.13 for the interpolation, with our own scripts for the force constants and sums", "known_error": "In our tests of r²SCAN on insulators without moments, the highest optical frequency at Γ, without any longitudinal shift, was typically 1.3% from the measured one (91 crystals) and the entropy at 298 K 1.2% (62), with nine in ten within about 6 and 4%, but one soft polar mode was 30% too low."}, "notes": ["The force constants are from frozen waves at 4 distinct wavevectors, on a superlattice that is at least 11 Å across.", "The LO–TO splitting is from Born charges and ε∞ found by perturbation theory with r²SCAN.", "The sums over the modes are given whether or not the crystal survives to each temperature, and leave out anharmonicity and thermal expansion.", "An instability between the calculated wavevectors could be missed, as could a weak one to a uniform strain.", "The Debye temperature is that of a Debye spectrum with the same mean frequency, and can lie far from the usual one, which rests on the sound waves.", "The dispersion's lines are in the reciprocal axes of the conventional cell, and run from Γ up to the wave that doubles the primitive cell. A point with * is interpolated, which is least sure for the lowest branches, and can make a real mode imaginary. At ζ = 0 the longitudinal modes have their shift for that direction.", "Wavevectors q are in the reciprocal axes of the conventional cell.", "The values leave out spin–orbit coupling.", "The remaining notes are on the crystal's structure and ground state.", "Without spin–orbit coupling, a narrow gap in r²SCAN+rVV10 of a compound of Sb, Te, Hg or Tl can be too wide as well as too narrow.", "With spin–orbit coupling a gap in r²SCAN+rVV10 is usually too narrow, so it needn't be nearer the real one than the gap without."], "values": {"has_imaginary_modes": false, "highest_frequency_cm-1": 508, "optical_frequencies_at_gamma_cm-1": [83, 83, 109, 109, 120, 121, 148, 148, 170, 331, 342, 342, 344, 355, 355, 458, 458, 486, 486, 500, 508], "frequencies_at_zone_boundary_cm-1": {"q = (1/2, 1/2, 0)": [61, 61, 63, 63, 77, 77, 109, 109, 139, 139, 166, 166, 342, 342, 351, 351, 359, 359, 471, 471, 479, 479, 505, 505], "q = (0, 0, 1)": [69, 69, 70, 70, 86, 86, 88, 88, 122, 122, 171, 171, 338, 338, 339, 339, 366, 366, 464, 464, 492, 492, 505, 505], "q = (1/2, 0, 1/2)": [73, 77, 86, 89, 94, 95, 119, 120, 120, 130, 143, 149, 331, 335, 339, 349, 354, 362, 463, 470, 474, 482, 486, 489]}, "dispersion_cm-1": {"(ζ, 0, 0)": {"ζ = 0": [0, 0, 0, 83, 83, 109, 109, 120, 121, 148, 148, 170, 331, 342, 342, 344, 355, 356, 458, 459, 485, 486, 500, 508], "ζ = 1/4*": [41, 46, 62, 93, 94, 96, 98, 122, 123, 145, 147, 161, 330, 340, 341, 344, 354, 358, 460, 462, 482, 484, 494, 497], "ζ = 1/2*": [73, 75, 80, 82, 103, 110, 110, 116, 119, 135, 141, 149, 331, 335, 340, 349, 354, 362, 462, 469, 474, 482, 487, 488], "ζ = 3/4*": [75, 77, 82, 84, 86, 89, 97, 98, 125, 125, 159, 162, 336, 336, 339, 341, 364, 366, 464, 467, 483, 487, 496, 497], "ζ = 1": [69, 69, 70, 70, 86, 86, 88, 88, 122, 122, 171, 171, 338, 338, 339, 339, 366, 366, 464, 464, 492, 492, 505, 505]}, "(ζ, ζ, 0)": {"ζ = 0": [0, 0, 0, 83, 83, 109, 109, 120, 121, 148, 148, 170, 331, 342, 342, 344, 355, 356, 458, 459, 485, 486, 500, 508], "ζ = 1/8*": [24, 31, 49, 83, 95, 100, 100, 122, 122, 148, 149, 166, 331, 341, 343, 343, 356, 356, 459, 461, 484, 485, 498, 503], "ζ = 1/4*": [45, 62, 81, 84, 85, 91, 103, 110, 121, 151, 155, 157, 333, 340, 344, 347, 355, 359, 462, 466, 480, 483, 496, 496], "ζ = 3/8*": [62, 69, 70, 77, 78, 83, 89, 123, 123, 145, 162, 163, 338, 341, 347, 353, 355, 360, 466, 473, 476, 482, 500, 501], "ζ = 1/2": [61, 61, 63, 63, 77, 77, 109, 109, 139, 139, 166, 166, 342, 342, 351, 351, 359, 359, 471, 471, 479, 479, 505, 505]}, "(0, 0, ζ)": {"ζ = 0": [0, 0, 0, 83, 83, 109, 109, 120, 122, 148, 148, 170, 332, 342, 342, 344, 355, 355, 458, 458, 485, 485, 503, 508], "ζ = 1/4*": [20, 20, 34, 83, 83, 106, 106, 112, 116, 153, 154, 167, 333, 340, 340, 344, 358, 358, 460, 460, 486, 486, 503, 508], "ζ = 1/2*": [39, 39, 67, 81, 81, 99, 99, 99, 105, 158, 161, 164, 334, 338, 338, 343, 363, 363, 462, 462, 487, 487, 503, 507], "ζ = 3/4*": [56, 56, 77, 77, 90, 91, 91, 92, 98, 143, 168, 169, 337, 337, 337, 341, 365, 365, 463, 463, 490, 490, 504, 506], "ζ = 1": [69, 69, 70, 70, 86, 86, 88, 88, 122, 122, 171, 171, 338, 338, 339, 339, 366, 366, 464, 464, 492, 492, 505, 505]}}, "density_of_states": {"bin_width_cm-1": 40, "percent_of_modes": [1, 12, 22, 14, 2, 0, 0, 0, 21, 4, 0, 12, 13]}, "mean_frequency_cm-1": 259, "mean_frequency_by_element_cm-1": {"Be": 464, "Si": 318, "Sb": 127}, "debye_temperature_of_the_mean_frequency_K": 497, "widest_gap_cm-1": 159, "branch_groups": [{"branches": 12, "range_cm-1": [0, 171], "kinetic_energy_percent": {"Sb": 92}}, {"branches": 6, "range_cm-1": [330, 366], "kinetic_energy_percent": {"Si": 88, "Sb": 12}}, {"branches": 6, "range_cm-1": [458, 508], "kinetic_energy_percent": {"Be": 95}}], "zero_point_energy_meV_per_atom": 48.2, "vibrational_free_energy_meV_per_atom": {"50 K": 48, "100 K": 44, "200 K": 29, "298 K": 4, "600 K": -110, "1000 K": -319}, "vibrational_entropy_J_per_K_mol_atoms": {"50 K": 3.4, "100 K": 9.6, "200 K": 19.9, "298 K": 27.8, "600 K": 43.7, "1000 K": 56.1}, "isochoric_heat_capacity_J_per_K_mol_atoms": {"50 K": 6.4, "100 K": 11.6, "200 K": 18.2, "298 K": 21.2, "600 K": 23.9, "1000 K": 24.5}, "isochoric_specific_heat_at_298_K_J_per_g_K": 0.302, "mean_on_site_force_constant_N_per_m": {"Be": 118, "Si": 180, "Sb": 164}, "rms_displacement_along_one_axis_at_298_K_Å": {"Be": 0.101, "Si": 0.089, "Sb": 0.087}, "rms_displacement_along_one_axis_at_0_K_Å": {"Be": 0.068, "Si": 0.049, "Sb": 0.037}, "rms_displacement_by_axis_at_298_K_Å": {"Be": {"c": 0.1, "perpendicular to c": 0.101}, "Si": {"c": 0.088, "perpendicular to c": 0.089}, "Sb": {"c": 0.086, "perpendicular to c": 0.087}}}, "structure": {"cell": {"a": 5.795, "c": 11.588}, "sites": [["Be", "4a", 0, 0, 0], ["Si", "4b", 0, 0, 0.5], ["Sb", "8d", 0.2283, 0.25, 0.125]], "relaxed_in": "r²SCAN+rVV10", "starting_structure": "a calculated one from the Alexandria database"}, "ground_state": {"method": "r²SCAN+rVV10", "program": "dft", "energy_above_hull_meV_per_atom": 39, "magnetic_order": "none"}, "notes_on_the_results": {"notes": ["The optical frequencies at Γ are without the shift of the longitudinal modes, which takes none above the highest.", "The zone's boundary is listed only where a wave doubles the cell. The softest mode there has 88% of its kinetic energy on Sb, and moves the atoms mostly perpendicular to c."]}, "run_times": {"this_property": ["r²SCAN+rVV10 single point (8 atoms, 256 k-points): 19 s on 4 vCPUs (AMD EPYC).", "r²SCAN+rVV10 single point, 31 runs: from 8 s (8 atoms, 256 k-points) to 27 s (16 atoms, 128 k-points) on 16 vCPUs (AMD EPYC), summing to 10 min.", "r²SCAN DFPT permittivity and Born charges with their ground state (8 atoms, 147 k-points, 8×8×8 k-mesh for the density and further k-points of its own for the field's response): 83 s on 16 vCPUs (AMD EPYC).", "phonopy, phonon spectrum and thermal properties from given force constants (8 atoms): 3 s on 4 vCPUs (AMD EPYC).", "phonopy, phonon density of states from given force constants (8 atoms): 2 s on 4 vCPUs (AMD EPYC).", "phonopy, phonon dispersion from given force constants (8 atoms): 2 s on 4 vCPUs (AMD EPYC).", "Together these used 3.1 vCPU-hours."]}}